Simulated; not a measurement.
{"formula": "Ba4AlP4", "space_group": "P4_2/nmc", "property": "band gap", "method": {"name": "HSE06, without phonons or spin–orbit coupling", "program": "dft", "known_error": "In our tests HSE06 and r²SCAN disagreed on which magnets are half-metals, as on Co₂MnSi and Co₂FeSi, and we have no test of one spin's gap against measurement."}, "notes": ["HSE06 exaggerates a metal's splitting of the spins, and can make a half-metal of one that really has no such gap, or no moments."], "caution": "The crystal's structure or ground state is in some doubt; see the notes after the results.", "structure": {"origin_choice": 2, "cell": {"a": 9.174, "c": 6.706}, "sites": [["Ba", "8g", 0.25, 0.02, 0.5676], ["Al", "2a", 0.75, 0.25, 0.75], ["P", "8g", 0.25, 0.5287, 0.0561]], "relaxed_in": "r²SCAN+rVV10", "starting_structure": "a calculated one from the Alexandria database"}, "values": {"band_gap_eV": 0.0, "gap_of_one_spin_eV": 1.45, "sizes_of_the_largest_moments_within_atomic_spheres_μB": {"P": 0.12}}, "ground_state": {"method": "r²SCAN+rVV10", "program": "dft", "energy_above_hull_meV_per_atom": 94, "band_gap_eV": 0.0, "magnetic_order": "ferromagnetic", "kind_of_order_is_decided_in_this_method": false}, "notes_on_the_results": {"notes": ["It is a half-metal in HSE06: the majority spin has a gap of 1.45 eV, with the Fermi level about 0.1 eV above the gap's lower edge.", "In r²SCAN+rVV10 it isn't a half-metal.", "The remaining notes are on the crystal's structure and ground state.", "The magnetic order is undecided, since the lowest states are too close to rank with confidence. DFT often gives a metal weak moments that the real one lacks, so this one's may not be real."]}, "run_times": {"this_property": ["HSE06 single point with band energies (18 atoms, 36 k-points, bands at 8 k-points, spin-polarised): 50 s on 32 vCPUs (AMD EPYC)."]}}